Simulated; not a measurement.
{"formula": "Zr2N2S", "space_group": "P6_3/mmc", "property": "band gap's change with temperature", "method": {"name": "the non-adiabatic theory of Allen, Heine and Cardona, with r²SCAN's electrons and harmonic phonons from displaced atoms in a supercell, and a learned potential's thermal expansion", "program": "VASP 6.6.1, with our DFT code for the Born charges, the electronic permittivity and the expansion's effect on the gap; UPET 0.3.1 for the learned potentials; phonopy 4.13.0 to test the phonons; and our own scripts for the force constants, the longest polar waves, Fröhlich's estimate and the expansion", "known_error": "In our tests on tetrahedral group IV, III–V and II–VI semiconductors, 12 slopes near 300 K were typically 12% off measurement, mostly too gentle, and 15 zero-point shifts 40% off (most against the values in Miglio et al., arXiv:2011.12765), mostly too large in size, but other crystals may err far more: in LiH the method missed nearly all of the gap's measured fall from 0 to 300 K."}, "notes": ["Each shift, and each change of the cell, is from the static crystal, whose atoms are at rest. A band edge's shift is positive upward in energy. The edges' wave vectors are the ground state's, and a real or warm crystal may order its valleys otherwise. Excitons, spin–orbit coupling and the phonons' anharmonicity are left out.", "The thermal expansion is by the quasi-harmonic approximation to first order, in the learned potential PET-OMAD, on a structure that the potential relaxed and DFT didn't. Its strains are put on the cell that is given, and DFT gives their effect on the gap.", "Such potentials' expansions are typically 10 to 20% off measurement, and sometimes far more, and they often err on which axis expands more.", "The phonons were calculated in one supercell, of 90 atoms and with one wave vector for its electrons, and interpolated to a mesh of 24×24×6, with a correction for longer polar waves.", "Fröhlich's binding, αħω, is what the field of the polar phonons alone would give a carrier at its band edge, and is only for comparison. Its mass is the square of the mean of √m over directions and over the edge's bands, a polar phonon's energy from the edge.", "The gap at 300 K is the ground state's gap plus the shift, so it has that gap's error."], "values": {"slope_at_300_K_meV_per_K": -0.05, "zero_point_shift_meV": -103, "shift_at_300_K_meV": -105, "change_from_0_to_300_K_meV": -2, "band_gap_at_300_K_in_r²SCAN_eV": 0.79, "by_vibrations_at_a_fixed_lattice": {"slope_at_300_K_meV_per_K": -0.04, "zero_point_shift_meV": -101, "shift_at_300_K_meV": -102}, "by_thermal_expansion": {"slope_at_300_K_meV_per_K": -0.01, "zero_point_shift_meV": -2, "shift_at_300_K_meV": -3}, "valence_edge_at_a_fixed_lattice": {"at": "Γ", "slope_at_300_K_meV_per_K": 0.01, "zero_point_shift_meV": 47, "shift_at_300_K_meV": 45}, "conduction_edge_at_a_fixed_lattice": {"at": "K", "slope_at_300_K_meV_per_K": -0.03, "zero_point_shift_meV": -54, "shift_at_300_K_meV": -56}, "frohlich_coupling": {"hole": 0.71, "electron": 0.68}, "frohlich_binding_meV": {"hole": 49, "electron": 46}, "frohlich_mass_m_e": {"hole": 0.5, "electron": 0.45}, "mean_electronic_permittivity": 8.6, "mean_static_permittivity": 21.5, "mean_polar_phonon_meV": 69, "mean_phonon_meV": 44, "rms_displacement_along_one_axis_pm": {"N": {"0 K": 5.1, "300 K": 6.7}, "S": {"0 K": 4.7, "300 K": 7.0}, "Zr": {"0 K": 3.2, "300 K": 5.8}}, "volume_change_in_a_learned_potential_percent": {"0 K": 0.61, "300 K": 0.98}, "axes_change_at_300_K_in_a_learned_potential_percent": {"a": 0.29, "c": 0.39}}, "measured": ["Measured on Zr2SN2 (P63/mmc): optical gap 2.9 eV (film, nanostructure, 99 nm, ellipsometry)."], "structure": {"cell": {"a": 3.617, "c": 12.87}, "sites": [["Zr", "4f", "1/3", "2/3", 0.1021], ["N", "4f", "1/3", "2/3", 0.5677], ["S", "2b", 0, 0, 0.25]], "relaxed_in": "r²SCAN", "starting_structure": "a measured one from the Crystallography Open Database"}, "ground_state": {"method": "r²SCAN", "program": "our DFT code", "energy_above_hull_meV_per_atom": 0, "band_gap_eV": 0.9, "magnetic_order": "none"}, "notes_on_the_results": {"notes": ["A second learned potential, PET-MAD, gives its own expansion, likewise of a structure that it relaxed, which moves the gap by −2 meV at 0 K and −5 meV at 300 K, with a slope of −0.012 meV/K.", "Halving that mesh moves the shifts at 0 and 300 K by 11 and 8 meV, and the slope by 0.02 meV/K.", "In VASP's runs for the vibrations, the gap between the wave vectors of the ground state's edges is 0.90 eV before any shift.", "The remaining notes are on the crystal's structure and ground state.", "At its size, the gap in r²SCAN is typically 20 to 40% too narrow, by our tests, and can be under half the real one."]}, "run_times": {"this_property": ["Our DFT code, r²SCAN single point, 8 runs (10 atoms): from 6 s to 9 s (both of those: 300 k-points) on 4 vCPUs (AMD EPYC), summing to 64 s.", "Our DFT code, r²SCAN DFPT permittivity and Born charges with their ground state (10 atoms, 192 k-points, further k-points of its own for the field's response): 10 s on 16 vCPUs (AMD EPYC).", "The learned potential PET-OMAD, relaxation, and quasi-harmonic phonons in supercells (10-atom unit cell): 67 s on 4 vCPUs (AMD EPYC).", "Our DFT code, r²SCAN single point with band energies, 8 runs (10 atoms, 98 k-points): from 6 s (bands at 1 k-point) to 10 s (bands at 40 k-points) on 4 vCPUs (AMD EPYC), summing to 71 s.", "The learned potential PET-MAD, relaxation, and quasi-harmonic phonons in supercells (10-atom unit cell): 1.9 min on 4 vCPUs (AMD EPYC)."]}}